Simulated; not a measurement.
{"formula": "Sr2CrUO6", "space_group": "P2_1/c", "property": "electric field gradients and quadrupole couplings", "method": {"name": "r²SCAN+U (U = 1 eV on Cr and 1 eV on uranium)", "program": "dft", "known_error": "In our tests on 74 crystals, none a known magnet or with a U, 83 quadrupole couplings lay typically 10% from the measured ones, but small ones can be far off, and in four salts with nearly degenerate d orbitals Fe's Mössbauer splittings were mostly 1.6 to 3 times too large."}, "notes": ["The gradients are for atoms at rest. Vzz is the tensor's principal value of largest size. A coupling is the size of eQVzz/h, for the isotope's tabulated quadrupole moment Q (Stone, IAEA, INDC(NDS)-0833, 2021). A site's number counts its element's sites in the structure's order.", "Spin–orbit coupling is left out, which can move the gradients at and beside U. In our tests it moved some heavy elements' by next to nothing, and Bi's in Bi₂Se₃ by over half.", "The gradients are those of the magnetic state, whose order, uneven filling of the orbitals or slight distortion can give a site a gradient or an asymmetry that the structure's symmetry forbids. Where it makes a site's atoms differ, the largest is given. An NQR line leaves out the hyperfine field of that order, which would split it.", "The remaining notes are on the crystal's structure and ground state.", "The ground state's moments on uranium are the spins alone, without the orbital moments that spin–orbit coupling brings. The real moments on uranium, and their order, may be quite different, or they may vanish.", "In our tests on oxides, the gap in r²SCAN with a U missed measured ones by 0.5 eV on average, and was about as often too wide as too narrow.", "With spin–orbit coupling a gap in r²SCAN+U is usually too narrow, so it needn't be nearer the real one than the gap without.", "r²SCAN+U can choose the wrong magnetic order, or give one to a crystal that really has none."], "caution": "Some of these results are doubtful; see the notes after them.", "structure": {"cell": {"a": 5.769, "b": 5.766, "c": 9.954, "beta": 125.16}, "sites": [["Sr", "4e", 0.2427, 0.0251, 0.7485], ["Cr", "2a", 0, 0, 0], ["U", "2d", 0.5, 0, 0.5], ["O", "4e", 0.1767, 0.228, 0.4655], ["O", "4e", 0.235, 0.7125, 0.4645], ["O", "4e", 0.3079, 0.012, 0.2414]], "relaxed_in": "r²SCAN+U (U = 1 eV on Cr and 1 eV on uranium)", "starting_structure": "a calculated one from the Alexandria database"}, "values": {"sites": {"Sr": {"Vzz_1e21_V_per_m2": -4.19, "asymmetry": 0.54, "isotope": "87Sr", "quadrupole_coupling_size_MHz": 30.9, "highest_NQR_line_MHz": 5.03}, "Cr": {"Vzz_1e21_V_per_m2": -0.143, "asymmetry": 0.51, "isotope": "53Cr", "quadrupole_coupling_size_MHz": 0.518, "highest_NQR_line_MHz": 0.27}, "U": {"Vzz_1e21_V_per_m2": null}, "O1": {"Vzz_1e21_V_per_m2": 2.53, "asymmetry": 0.47, "Vzz_axis": "towards a neighbouring Cr", "isotope": "17O", "quadrupole_coupling_size_MHz": 1.57, "highest_NQR_line_MHz": 0.452}, "O2": {"Vzz_1e21_V_per_m2": 2.56, "asymmetry": 0.43, "Vzz_axis": "towards a neighbouring Cr", "isotope": "17O", "quadrupole_coupling_size_MHz": 1.59, "highest_NQR_line_MHz": 0.46}, "O3": {"Vzz_1e21_V_per_m2": 2.52, "asymmetry": 0.36, "Vzz_axis": "towards a neighbouring Cr", "isotope": "17O", "quadrupole_coupling_size_MHz": 1.56, "highest_NQR_line_MHz": 0.457}}}, "ground_state": {"method": "r²SCAN+U", "program": "dft", "energy_above_hull_meV_per_atom": 0, "magnetic_order": "antiferromagnetic", "kind_of_order_is_decided_in_this_method": false}, "notes_on_the_results": {"notes": ["In 10²¹ V/m², Vzz comes out as +5.1 (asymmetry 0.86) at U. That isn't given as a value, since the f shell may be partly filled, and this calculation can't be relied on for which of its orbitals are filled.", "By Löwdin's projections, O1's p orbital along the axis of Vzz holds 1.57 electrons, and the two across it 1.66 each on average; O2's p orbital along the axis of Vzz holds 1.57 electrons, and the two across it 1.66 each on average; O3's p orbital along the axis of Vzz holds 1.58 electrons, and the two across it 1.66 each on average. These counts move charge from anions to cations, so they compare only between sites with like neighbours, and to about 0.03 electron. In our tests an imbalance of under 0.2 electron followed the gradient poorly.", "Where the asymmetry is near 1, Vzz's sign and axis say little.", "The remaining notes are on the crystal's structure and ground state.", "Learned potentials relaxed some other structures of this formula and put them higher, and DFT didn't calculate them, so one may still be lower.", "The magnetic order is undecided, since the lowest states are too close to rank with confidence.", "The gap depends on the order: in r²SCAN+U and on the same k-points, another state, with a net moment of 1.0 μB per formula unit, has a gap that is 0.10 eV narrower.", "The electrons with a U may settle in several states, and this is the lowest that a search found in this cell."]}, "run_times": {"this_property": ["r²SCAN+U single point with electric field gradients (20 atoms, 150 k-points, spin-polarised): 35 s on 16 vCPUs (AMD EPYC).", "r²SCAN+U single point (20 atoms, 150 k-points, spin-polarised): 90 s on 16 vCPUs (Intel Xeon).", "Together these used 33 vCPU-minutes."]}}